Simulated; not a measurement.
{"series": "Loss of H from MH2F as a radical, in the gas", "what_changes": "the central atom, M", "about": "These values are gathered from the members' own records, and the series may have further members that aren't given here. A pair of members is compared in the methods that have both. The methods disagree on it if two put it in opposite orders, each by more than any stated margin, and it's otherwise too close to tell if one is within that margin. Signs are counted likewise. A percentage is null where the mean size is within the margin. Agreement between methods doesn't show that they're right.", "quantities": [{"quantity": "the reaction's enthalpy at 298 K, in kJ/mol", "methods_and_checks": ["Single points, in Gaussian bases, on PBE0-D3(BJ) structures, with shared vibrational and spin–orbit terms. CCSD(T) is in a triple-zeta basis, with MP2's correction to quadruple zeta. A member may never have been made. The check that follows covers only the members that are marked as within it. On 36 measured main-group bond enthalpies (nearly all to H, halogens or alkyls, and none of them to Ga or In), ωB97M-V is off by a mean of 10 kJ/mol (3.1%), and passes the marks that were set beforehand."], "members": [{"member": "BH2F", "ωB97M-V": 441.2, "PBE0-D3(BJ)": 419.6, "r²SCAN-D4": 416.4, "ωB97M(2)": 438.6, "CCSD(T)": 438.0}, {"member": "AlH2F", "ωB97M-V": 358.6, "PBE0-D3(BJ)": 332.9, "r²SCAN-D4": 336.4, "ωB97M(2)": 354.5, "CCSD(T)": 355.8}, {"member": "GaH2F", "ωB97M-V": 328.6, "PBE0-D3(BJ)": 315.5, "r²SCAN-D4": 317.7, "ωB97M(2)": 330.3, "CCSD(T)": 335.6}, {"member": "InH2F", "ωB97M-V": 293.8, "PBE0-D3(BJ)": 277.2, "r²SCAN-D4": 277.2, "ωB97M(2)": 290.1, "CCSD(T)": 291.5}, {"member": "NH2F", "ωB97M-V": 377.4, "PBE0-D3(BJ)": 362.1, "r²SCAN-D4": 356.9, "ωB97M(2)": 377.1, "CCSD(T)": 377.2}], "agreement": {"margin": 4.0, "all methods": {"on_each_member's_sign": {"agree": 5, "disagree": 0}, "on_each_pair's_order": {"agree": 10, "disagree": 0}}, "PBE0-D3(BJ) against ωB97M-V": {"on_each_member's_sign": {"agree": 5, "disagree": 0}, "on_each_pair's_order": {"agree": 10, "disagree": 0}, "mean_difference": -18.5, "mean_absolute_difference_as_percent_of_the_mean_size": 5.1, "mean_absolute_difference_in_changes_between_members_as_percent_of_their_mean_size": 9.2}, "r²SCAN-D4 against ωB97M-V": {"on_each_member's_sign": {"agree": 5, "disagree": 0}, "on_each_pair's_order": {"agree": 10, "disagree": 0}, "mean_difference": -19.0, "mean_absolute_difference_as_percent_of_the_mean_size": 5.3, "mean_absolute_difference_in_changes_between_members_as_percent_of_their_mean_size": 9.7}, "ωB97M(2) against ωB97M-V": {"on_each_member's_sign": {"agree": 5, "disagree": 0}, "on_each_pair's_order": {"agree": 10, "disagree": 0}, "mean_difference": -1.8, "mean_absolute_difference_as_percent_of_the_mean_size": 0.7, "mean_absolute_difference_in_changes_between_members_as_percent_of_their_mean_size": 4.4}, "CCSD(T) against ωB97M-V": {"on_each_member's_sign": {"agree": 5, "disagree": 0}, "on_each_pair's_order": {"agree": 10, "disagree": 0}, "mean_difference": -0.3, "mean_absolute_difference_as_percent_of_the_mean_size": 0.9, "mean_absolute_difference_in_changes_between_members_as_percent_of_their_mean_size": 6.7}}}, {"quantity": "the length of the bond that breaks, in Å", "methods_and_checks": ["Relaxed in PBE0-D3(BJ), in the DFT code. On 33 measured gas-phase bond lengths, PBE0-D3(BJ) is off by a mean of 0.009 Å (0.5%), and passes the marks that were set beforehand."], "members": [{"member": "BH2F", "PBE0-D3(BJ)": 1.197}, {"member": "AlH2F", "PBE0-D3(BJ)": 1.574}, {"member": "GaH2F", "PBE0-D3(BJ)": 1.54}, {"member": "InH2F", "PBE0-D3(BJ)": 1.704}, {"member": "NH2F", "PBE0-D3(BJ)": 1.019}]}]}